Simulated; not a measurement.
{"formula": "MgCdZn2O4", "space_group": "I-42m", "property": "lattice thermal conductivity", "of": {"temperature_K": 300}, "method": {"name": "the phonons' Boltzmann equation with three-phonon, four-phonon and isotope scattering, and wave-like tunnelling between branches, on forces from r²SCAN", "program": "The DFT code, phono3py 4.13 and FourPhonon 1.3, with our own scripts for the force constants", "known_error": "In our test of r²SCAN near 300 K on 44 crystals that are bonded in three dimensions, it lay typically 13% above single crystals' measured values and 50% above polycrystals', and one in ten was off by a factor of 2."}, "notes": ["Mg and Cd are ordered here on sites with like surroundings, over which a real sample may mix them at random. The conductivity is the ordered model's. Scattering by disorder is left out, so the disordered alloy's may be several times lower, above all where it mixes unlike masses.", "The conductivity is a mean over directions, for the perfect lattice as it is at 0 K, whether or not that survives to this temperature.", "The force constants were fitted to the forces in 140 randomly displaced supercells, with Born charges found by perturbation theory with r²SCAN.", "The strongest bonds set the cubic forces' share, which says little of a loosely held atom.", "The carriers' medians are weighted by the heat that each mode carries, and that of the free path needn't be the product of the other two. These medians follow whichever modes still carry the heat, so more scattering can raise them.", "Branches are counted from the lowest at each wavevector.", "The phonons' mesh has 1,210 wavevectors, and a listed mode's share of the heat is that of all its equivalent wavevectors together. The modes nearest Γ also stand for the longer waves that the mesh misses, so their shares, and those of the lowest frequencies, depend on the mesh.", "Tunnelling between branches is in the conductivity, and is left out of the shares of the heat and of the medians.", "The grains' walls are taken to scatter every phonon. The values by axis within one grain have the bulk crystal's tunnelling.", "Wavevectors q are in the reciprocal axes of the conventional cell.", "The remaining notes are on the crystal's structure and ground state.", "The gap of an oxide of Zn, Cd, In or tetravalent Sn in r²SCAN is often half the real one."], "values": {"conductivity_W_per_m_K": 14, "conductivity_by_axis_W_per_m_K": {"a": 15, "b": 15, "c": 12}, "isotopically_pure_conductivity_W_per_m_K": 15, "conductivity_in_100_nm_grains_W_per_m_K": 7.1, "conductivity_by_axis_within_one_100_nm_grain_W_per_m_K": {"a": 7.7, "b": 7.7, "c": 5.8}, "frequency_below_which_heat_is_carried_in_100_nm_grains_cm-1": {"50%": 70, "90%": 166}, "percent_of_heat_by_the_lowest_three_branches_in_100_nm_grains": 68, "lattice_thermal_diffusivity_mm2_per_s": 5.5, "isochoric_heat_capacity_MJ_per_m3_K": 2.58, "heat_carriers": {"median_free_path_nm": 120, "median_speed_km_per_s": 2.7, "median_lifetime_ps": 33, "percent_of_heat_capacity_that_carries_half_the_heat": 0.87}, "frequency_below_which_heat_is_carried_cm-1": {"50%": 54, "90%": 133}, "percent_of_heat_by_frequency_cm-1": {"0 to 20": 10, "20 to 40": 23, "40 to 60": 27, "60 to 80": 19, "80 to 100": 5, "100 to 120": 4, "120 to 140": 3, "140 to 160": 3, "160 to 180": 2, "over 180": 4}, "percent_of_heat_by_branch": {"1": 24, "2": 35, "3": 24, "4": 3, "5": 4, "6": 1, "7 to 24": 9}, "modes_that_carry_the_most_heat": [{"branch": 3, "at": "q = (1/11, 0, 1/5)", "equivalent_wavevectors": 8, "frequency_cm-1": 54, "speed_km_per_s": 5.2, "lifetime_ps": 58, "percent_of_heat": 4.9}, {"branch": 3, "at": "q = (1/11, 0, 0)", "equivalent_wavevectors": 4, "frequency_cm-1": 35, "speed_km_per_s": 5.3, "lifetime_ps": 94, "percent_of_heat": 4.4}, {"branch": 2, "at": "q = (1/11, 0, 1/5)", "equivalent_wavevectors": 8, "frequency_cm-1": 35, "speed_km_per_s": 3.5, "lifetime_ps": 100, "percent_of_heat": 3.8}, {"branch": 2, "at": "q = (1/11, 0, 0)", "equivalent_wavevectors": 4, "frequency_cm-1": 18, "speed_km_per_s": 2.7, "lifetime_ps": 320, "percent_of_heat": 3.8}, {"branch": 3, "at": "q = (1/11, 1/11, 0)", "equivalent_wavevectors": 4, "frequency_cm-1": 52, "speed_km_per_s": 5.5, "lifetime_ps": 79, "percent_of_heat": 3.4}, {"branch": 1, "at": "q = (1/11, 0, 0)", "equivalent_wavevectors": 4, "frequency_cm-1": 18, "speed_km_per_s": 2.9, "lifetime_ps": 230, "percent_of_heat": 3.1}, {"branch": 3, "at": "q = (1/11, 1/11, 1/5)", "equivalent_wavevectors": 8, "frequency_cm-1": 72, "speed_km_per_s": 5.3, "lifetime_ps": 32, "percent_of_heat": 2.4}, {"branch": 3, "at": "q = (0, 0, 1/5)", "equivalent_wavevectors": 2, "frequency_cm-1": 39, "speed_km_per_s": 5.2, "lifetime_ps": 88, "percent_of_heat": 2.3}], "heat_capacity_weighted_anharmonic_linewidth_percent_of_frequency": 1.1, "cubic_forces_at_classical_thermal_displacements_percent_of_harmonic": 22, "four_phonon_percent_of_heat_carrying_phonons_scattering": 9, "tunnelling_percent_of_conductivity": 1}, "structure": {"cell": {"a": 4.715, "c": 9.195}, "sites": [["Mg", "2a", 0, 0, 0], ["Cd", "2b", 0, 0, 0.5], ["Zn", "4d", 0, 0.5, 0.25], ["O", "8i", 0.2293, 0.2293, 0.1334]], "relaxed_in": "r²SCAN", "starting_structure": "a calculated one from the Alexandria database"}, "ground_state": {"method": "r²SCAN", "program": "dft", "energy_above_hull_meV_per_atom": 72, "magnetic_order": "none"}, "notes_on_the_results": {"notes": ["The conductivity would be 10% higher without four-phonon scattering, and 1% lower in the relaxation-time approximation.", "Our own correction for the longest sound waves, which phono3py's mesh samples poorly, gives 13% of the conductivity.", "By the fitted force constants, the lowest optical mode at Γ is 112 cm⁻¹, moving the atoms mostly perpendicular to c, with 50% of its kinetic energy on Cd and 40% on Zn; and the lowest mode of the waves that double the cell, at q = (1/2, 1/2, 0), is 66 cm⁻¹, with 67% of its kinetic energy on Cd, 19% on Zn and 11% on O.", "A separate calculation of its harmonic spectrum, by frozen waves, found no imaginary mode at its own wavevectors."]}, "run_times": {"this_property": ["Drawing of randomly displaced supercells: 1 s on 4 vCPUs (Intel Xeon).", "r²SCAN single point, 138 runs: from 6 s (24 atoms, 16 k-points) to 1.8 min (40 atoms, 12 k-points) on 4 vCPUs, summing to 45 min.", "r²SCAN single point, 6 runs (40 atoms, 16 k-points): 7 to 17 s each on 16 vCPUs, summing to 67 s.", "r²SCAN DFPT permittivity and Born charges with their ground state (8 atoms, 245 k-points, further k-points of its own for the field's response): 63 s on 4 vCPUs (Intel Xeon 6975P-C).", "phono3py and FourPhonon, phonon Boltzmann transport with three-phonon scattering and randomly sampled four-phonon processes, after a fit of force constants to given forces (8 atoms, 1,210 three-phonon q-points): 2.8 min on 16 vCPUs (AMD EPYC).", "Together these used 4.1 vCPU-hours."]}}